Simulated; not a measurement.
{"title": "Ga(CH₃)₂* → GaCH₃* + CH₃*, at two bonded surface atoms (Al–CH₃ and As–Ga(CH₃)₂) on AlAs(110)", "sort": "decomposition of an adsorbed fragment", "process": "epitaxy on AlAs from the vapour, or its doping, pretreatment or contamination", "equation": "Ga(CH₃)₂* → GaCH₃* + CH₃*", "surface": "AlAs(110): unreconstructed, and the face of cleavage rather than the usual one of growth. It is clean but for the reacting site. The site is two bonded surface atoms (Al and As), of which the first bears CH₃ and the second Ga(CH₃)₂. In the equation, * marks a group on the surface.", "series": [{"series": "decomposition of an adsorbed fragment, as the crystal changes (reaction: Ga(CH₃)₂* → GaCH₃* + CH₃*; face: (110); cover of the other sites: none; site: two bonded surface atoms; group's atom: the anion; other atom's group: CH₃)", "what_changes": "the crystal", "here": "AlAs, at two bonded surface atoms (Al–CH₃ and As–Ga(CH₃)₂)"}, {"series": "decomposition of an adsorbed fragment, as the reaction changes (crystal: AlAs; face: (110); cover of the other sites: none; site: two bonded surface atoms; group's atom: the anion; other atom's group: CH₃)", "what_changes": "the reaction", "here": "Ga(CH₃)₂* → GaCH₃* + CH₃*, at two bonded surface atoms (Al–CH₃ and As–Ga(CH₃)₂)"}], "method": {"slab": "The slab has 5 atomic layers, and was built at the bulk's r²SCAN+rVV10 lattice constants. Its lowest layer is held, as is the underside's ending of H. The top's reconstruction and cover were chosen, and weren't tested against others. For this record DFT relaxed all but the 24 held atoms of the slab's 85 (Al₃₀GaAs₃₀C₃H₂₁), in a periodic cell of 12.02 by 11.33 Å at 90° (1.36 nm²) that is 27.5 Å high.", "dft": "Plane-wave PAW DFT in our DFT code, with a cutoff of 510 eV (around which the plane waves fade out), a 2×2 mesh of k-points shifted from Γ by 0.5 and 0.5 of a step, Gaussian smearing of 0.02 eV and a dipole correction. Structures were converged on r²SCAN+rVV10's own forces, to 0.03 eV/Å unless a doubt says otherwise, by our optimiser, in which a learned potential only chooses the next point. Each energy is then a single point with a search for lower electronic states, magnetic ones included. The values in HSE06-D3(BJ), rev-vdW-DF2, RPBE and ωB97M-V are such single points on r²SCAN+rVV10's structures, and not those methods' own minima or saddles. RPBE has no dispersion term, so can put a state that dispersion binds, as it does a large adsorbed molecule, far too high.", "search": "Paths were searched with the potential PET-MAD (PET-MAD-S 1.6, learned from r²SCAN without spin), with D3(BJ) added. From 17 choices of reacting atoms it relaxed 99 poses with the bonds half made, tried to climb from 17 of them to saddles, and drove the bonds from 10 other starts, and found 7 paths, repeats included. The choices were of these sorts: the group's CH₃ moves to a surface Al atom that is bonded to its site, and its Ga atom bonds to a surface Al atom that is bonded to its site; the group's CH₃ moves to a surface Al atom that is bonded to its site, and its Ga atom bonds to a surface Al atom that is three or more bonds from its site; the group's CH₃ moves to a surface Al atom that is bonded to its site, and its Ga atom bonds to a surface As atom that is two bonds from its site; the group's CH₃ moves to a surface Al atom that is three or more bonds from its site, and its Ga atom bonds to a surface Al atom that is bonded to its site; the group's CH₃ moves to a surface Al atom that is three or more bonds from its site, and its Ga atom bonds to a surface Al atom that is three or more bonds from its site; the group's CH₃ moves to a surface Al atom that is three or more bonds from its site, and its Ga atom bonds to a surface As atom that is two bonds from its site; the group's CH₃ moves to a surface As atom that is two bonds from its site, and its Ga atom bonds to a surface Al atom that is bonded to its site; the group's CH₃ moves to a surface As atom that is two bonds from its site, and its Ga atom bonds to a surface Al atom that is three or more bonds from its site. 2 of the lowest paths were then tried in DFT. The record gives one that runs downhill from the gas if there is one, and otherwise the lowest, preferring those without side reactions. Each saddle has a negative curvature in DFT, and was followed down on both sides. A lower path, or another reaction altogether, may exist.", "zero_point_terms": "They are harmonic, from the vibrations of 18 atoms at and around the reacting bonds, with all the others held. Each is for r²SCAN+rVV10's own states, and needn't suit a method whose value is between others.", "warnings": "The optimiser's points go through the program's interface for dynamics, which can warn of a trajectory's energy whenever the search jumps to an unrelated structure. A real change of electronic state at a given structure shows against its single point, and is then listed as a doubt."}, "known_errors": ["This sort of step missed our check against measurements. Against a barrier that we estimated from the measured lifetime of SiH₃ on Si(001) and an assumed prefactor, with zero-point terms added and the lowest of our mechanisms, r²SCAN+rVV10 was 0.34 eV too low (36% of its size). On the same structures the error was 0.34 eV (37%) in HSE06-D3(BJ), 0.53 eV (56%) in rev-vdW-DF2, 0.40 eV (43%) in RPBE.", "In 94 random steps of this kind, a second search with two to four times the tries found a path more than 0.1 eV lower, or one with no barrier, in 6, where barriers averaged 1.0 eV. Six slower ones hadn't ended, and neither search can find a mechanism that wasn't among its routes.", "On our structures, mostly of non-metals, VASP's single points repeated 133 of r²SCAN+rVV10's barriers to 0.008 eV on average (1% of their mean size), and 159 reaction energies to 0.012 eV (1%). A finer k-mesh moved such values by under 0.01 eV on average (under 1%), and by 0.17 eV at most.", "Energies are electronic ones, extrapolated to no smearing, with no zero-point, thermal or entropy terms and no spin–orbit coupling. They hold for this slab and coverage, and the slab's size wasn't varied for this case."], "reacting_bonds": {"site_and_mechanism": "the group's CH₃ moves to a surface Al atom that is three or more bonds from its site, and its Ga atom bonds to a surface As atom that is two bonds from its site", "bonds_to_form": ["C78–Al1", "Ga77–As5"], "bonds_to_break": ["Ga77–C78"]}, "outcome": "One saddle was found on the path.", "values": [{"quantity": "barrier", "definition": "The energy of the saddle less that of the surface before the step.", "eV": {"r²SCAN+rVV10": 0.75, "HSE06-D3(BJ)": 0.77, "rev-vdW-DF2": 0.67, "RPBE": 0.74, "ωB97M-V": 0.9}, "agreement": "The slab's 4 methods with dispersion span 0.23 eV, or 31% of r²SCAN+rVV10's value.", "zero_point_term_to_add_eV": {"r²SCAN+rVV10": -0.02}}, {"quantity": "reverse barrier", "definition": "The energy of the saddle less that of the path's end.", "eV": {"r²SCAN+rVV10": 0.27, "HSE06-D3(BJ)": 0.28, "rev-vdW-DF2": 0.24, "RPBE": 0.26, "ωB97M-V": 0.22}, "agreement": "The slab's 4 methods with dispersion span 0.06 eV, or 22% of r²SCAN+rVV10's value.", "zero_point_term_to_add_eV": {"r²SCAN+rVV10": -0.01}}, {"quantity": "reaction energy", "definition": "The energy of the path's end less that of the surface before the step. It's negative where the step releases energy. The product is the minimum in which this path ends, and may not be the lowest.", "eV": {"r²SCAN+rVV10": 0.48, "HSE06-D3(BJ)": 0.49, "rev-vdW-DF2": 0.43, "RPBE": 0.47, "ωB97M-V": 0.68}, "agreement": "The slab's 4 methods with dispersion agree on the sign, and span 0.25 eV, or 52% of r²SCAN+rVV10's value. RPBE, without dispersion, has the same sign as r²SCAN+rVV10.", "zero_point_term_to_add_eV": {"r²SCAN+rVV10": -0.01}}, {"quantity": "reaction energy to the lowest product found", "definition": "The same equation's energy, to the lowest product of a separate search over sites and conformers, which a learned potential proposed and DFT relaxed. No path to that product was calculated. This case's series take this value. Its route or site, before it relaxed: the group's CH₃ moves to a surface Al atom that is bonded to its site, and its Ga atom bonds to a surface Al atom that is bonded to its site. In it As4 is bonded to Ga77, Al16, Al7 and Al8; Al7 is bonded to C82, As19, As6 and As4; Ga77 is bonded to C78, As4 and As6; C82 is bonded to H83, H84, H85 and Al7.", "eV": {"r²SCAN+rVV10": -0.01, "HSE06-D3(BJ)": -0.01, "rev-vdW-DF2": -0.02, "RPBE": -0.03, "ωB97M-V": 0.12}, "agreement": "The slab's 4 methods with dispersion lie on both sides of zero, and span 0.14 eV."}], "rate_constants": {"about": "log₁₀ of rates in s⁻¹ over one saddle at one site, by harmonic transition-state theory. Each takes its method's energies, and r²SCAN+rVV10's quantum vibrations of the atoms that the zero-point terms cover, with those under 50 cm⁻¹ raised to that. The spread is that of the methods with dispersion. It isn't the whole error, since tunnelling, other paths, anharmonic motion and the other atoms' entropy are left out. None is given where a barrier is too low for the theory, or from a molecule that the method binds by under 3kT. They haven't been checked against measurements, and aren't rates of growth or etching.", "tables": [{"of": "From the surface before the step over the saddle.", "rates": [{"celsius": 400, "log10_per_second": {"r²SCAN+rVV10": 7.0, "HSE06-D3(BJ)": 6.8, "rev-vdW-DF2": 7.6, "RPBE": 7.1, "ωB97M-V": 5.8}, "spread_in_decades": 1.8}, {"celsius": 550, "log10_per_second": {"r²SCAN+rVV10": 8.0, "HSE06-D3(BJ)": 7.9, "rev-vdW-DF2": 8.5, "RPBE": 8.1, "ωB97M-V": 7.1}, "spread_in_decades": 1.4}, {"celsius": 700, "log10_per_second": {"r²SCAN+rVV10": 8.7, "HSE06-D3(BJ)": 8.6, "rev-vdW-DF2": 9.1, "RPBE": 8.8, "ωB97M-V": 7.9}, "spread_in_decades": 1.2}]}, {"of": "Backwards from the path's end over the saddle.", "rates": [{"celsius": 400, "log10_per_second": {"r²SCAN+rVV10": 10.3, "HSE06-D3(BJ)": 10.2, "rev-vdW-DF2": 10.5, "RPBE": 10.3, "ωB97M-V": 10.7}, "spread_in_decades": 0.5}, {"celsius": 550, "log10_per_second": {"r²SCAN+rVV10": 10.6, "HSE06-D3(BJ)": 10.6, "rev-vdW-DF2": 10.8, "RPBE": 10.7, "ωB97M-V": 10.9}, "spread_in_decades": 0.3}, {"celsius": 700, "log10_per_second": {"r²SCAN+rVV10": 10.9, "HSE06-D3(BJ)": 10.8, "rev-vdW-DF2": 11.0, "RPBE": 10.9, "ωB97M-V": 11.2}, "spread_in_decades": 0.4}]}]}, "states": {"about": "All of these are r²SCAN+rVV10's, unless a key names another method. An atom's number is its place in the cell, and a bonded neighbour is any atom within about 1.3 times the sum of the covalent radii, which at a saddle can be a mere contact. Energies count from the surface before the step, with any arriving gas far away. An imaginary wavenumber is from DFT's curvature along a direction that the optimiser's model gave, so its size is a lower limit. A slab's gap and edges are those of the whole thin slab at its k-points, surface states and underside included, so they aren't the material's own. Those points omit Γ, so they can overstate even the slab's gap, and serve only to compare states. The dipole is the whole cell's, and is positive where its positive end is on top.", "in_order": [{"state": "the surface before the step", "is": "a minimum", "energy_eV": 0.0, "lengths_Å": {"C78–Al1": 4.9, "Ga77–As5": 4.62, "Ga77–C78": 1.96}, "bonded_neighbours_Å": {"Al1": "As10 2.41, As12 2.41, As13 2.41", "As5": "Al9 2.37, Al17 2.43, Al8 2.46", "Ga77": "C78 1.96, C82 1.96, As4 2.42", "C78": "H80 1.09, H81 1.09, H79 1.09, Ga77 1.96"}, "bader_charges_e": {"Al1": 1.98, "As5": -1.95, "Ga77": 1.15, "C78": -0.44}, "gap_eV": {"r²SCAN+rVV10": 1.92, "HSE06-D3(BJ)": 2.28}, "band_edges_from_the_vacuum_eV": {"r²SCAN+rVV10": {"highest_filled": -5.36, "lowest_empty": -3.44}, "HSE06-D3(BJ)": {"highest_filled": -5.58, "lowest_empty": -3.31}}, "dipole_e_Å": 0.36}, {"state": "the path's start", "is": "a minimum", "energy_eV": 0.0, "lengths_Å": {"C78–Al1": 3.26, "Ga77–As5": 4.63, "Ga77–C78": 1.95}}, {"state": "the saddle", "is": "a saddle", "energy_eV": 0.75, "lengths_Å": {"C78–Al1": 2.01, "Ga77–As5": 3.87, "Ga77–C78": 2.91}, "angles_deg": {"Ga77–C78–Al1": 87, "C78–Ga77–As5": 164}, "imaginary_wavenumber_per_cm": 58, "bonded_neighbours_Å": {"Al1": "C78 2.01, As10 2.48, As13 2.49, As12 2.49", "As5": "Al9 2.38, Al17 2.43, Al8 2.45", "Ga77": "C82 1.95, As4 2.37, As14 2.96", "C78": "H79 1.09, H80 1.10, H81 1.10, Al1 2.01"}, "bader_charges_e": {"Al1": 2.16, "As5": -1.97, "Ga77": 0.97, "C78": -0.72}, "gap_eV": {"r²SCAN+rVV10": 1.6, "HSE06-D3(BJ)": 2.01}, "dipole_e_Å": 0.28, "other_bonds_since_the_reactants": "As14–Ga77 formed"}, {"state": "the path's end", "is": "a minimum", "energy_eV": 0.48, "lengths_Å": {"C78–Al1": 1.97, "Ga77–As5": 2.51, "Ga77–C78": 4.37}, "bonded_neighbours_Å": {"Al1": "C78 1.97, As10 2.49, As12 2.50, As13 2.51", "As5": "Al9 2.46, Al17 2.46, Al8 2.49, Ga77 2.51", "Ga77": "C82 1.96, As4 2.48, As5 2.51, As14 2.96", "C78": "H80 1.09, H79 1.09, H81 1.10, Al1 1.97"}, "bader_charges_e": {"Al1": 2.18, "As5": -1.8, "Ga77": 1.0, "C78": -0.72}, "gap_eV": {"r²SCAN+rVV10": 1.69, "HSE06-D3(BJ)": 2.08}, "dipole_e_Å": 0.21, "other_bonds_since_the_reactants": "As14–Ga77 formed"}]}, "structures": {"about": "Positions in Å of the reacting groups and the atoms that hold them, with the vacuum along +z. The slab is periodic in its plane, so two bonded atoms may be printed a cell apart. The minima and saddles are r²SCAN+rVV10's.", "the path's start": "Al1 -0.01 -0.48 14.84; As4 2.03 4.16 15.27; As5 6.02 3.98 15.52; Al8 4.15 5.57 15.42; Al9 7.97 5.17 14.86; As10 2.00 -1.61 15.51; As12 -2.01 -1.64 15.50; As13 -0.01 1.36 13.27; As14 4.03 1.36 13.28; Al17 6.01 2.83 13.38; Ga77 1.92 2.24 16.75; C78 0.20 1.55 17.38; H79 0.31 0.54 17.79; H80 -0.59 1.57 16.62; H81 -0.15 2.20 18.18; C82 3.64 1.58 17.40", "the saddle": "Al1 0.08 -0.10 15.32; As4 2.06 4.22 15.07; As5 6.02 3.98 15.54; Al8 4.21 5.63 15.37; Al9 7.98 5.15 14.88; As10 2.01 -1.65 15.47; As12 -1.91 -1.59 15.51; As13 0.00 1.32 13.28; As14 3.98 1.39 13.40; Al17 6.01 2.83 13.40; Ga77 2.66 2.10 15.95; C78 0.12 1.08 16.94; H79 0.45 0.50 17.81; H80 -0.93 1.35 17.10; H81 0.61 2.06 16.99; C82 3.56 1.26 17.46", "the path's end": "Al1 0.01 -0.14 15.41; As4 2.18 4.21 15.20; As5 5.83 4.17 15.23; Al8 4.02 5.87 15.24; Al9 8.08 5.13 14.94; As10 1.96 -1.67 15.49; As12 -1.98 -1.65 15.52; As13 0.01 1.31 13.35; As14 3.99 1.35 13.37; Al17 6.00 2.77 13.21; Ga77 3.96 2.68 16.01; C78 0.06 1.00 17.01; H79 0.35 0.39 17.88; H80 -0.91 1.44 17.23; H81 0.78 1.82 16.92; C82 3.98 1.38 17.47"}, "run_times": ["relaxations with the learned potential PET-MAD and D3(BJ) (85 atoms): 50 s on 8 vCPUs (AMD EPYC).", "search for the step's paths with the learned potential PET-MAD and D3(BJ) (85 atoms): 3,051 s on 16 vCPUs (AMD EPYC).", "r²SCAN+rVV10 relaxation in our DFT code, with the learned potential PET-MAD choosing the steps, 4 runs (85 atoms): 105 to 313 s each on 16 vCPUs (AMD EPYC, Intel Xeon, Intel Xeon Platinum 8259CL).", "r²SCAN+rVV10 single point in our DFT code, with a search for lower electronic states, 7 runs (85 atoms): 104 to 291 s each on 16 vCPUs (AMD EPYC, Intel Xeon).", "r²SCAN+rVV10 search for saddles and their ends in our DFT code, with the learned potential PET-MAD choosing the steps (85 atoms): 827 s on 16 vCPUs (Intel Xeon).", "rev-vdW-DF2 single point in our DFT code, with a search for lower electronic states, 2 runs (85 atoms): 95 to 114 s each on 16 vCPUs (AMD EPYC 9755, Intel Xeon).", "RPBE single point in our DFT code, with a search for lower electronic states, 2 runs (85 atoms): 114 to 125 s each on 16 vCPUs (AMD EPYC 9755, Intel Xeon).", "HSE06-D3(BJ) single point in our DFT code, with a search for lower electronic states (85 atoms): 2,237 s on 16 vCPUs (Intel Xeon).", "ωB97M-V single point in our DFT code, with a search for lower electronic states (85 atoms): 2,287 s on 16 vCPUs (AMD EPYC).", "rev-vdW-DF2 single points on 2 structures in our DFT code, with a search for lower electronic states (85 atoms): 306 s on 16 vCPUs (Intel Xeon).", "RPBE single points on 2 structures in our DFT code, with a search for lower electronic states (85 atoms): 199 s on 16 vCPUs (AMD EPYC).", "HSE06-D3(BJ) single points on 2 structures in our DFT code, with a search for lower electronic states (85 atoms): 2,014 s on 16 vCPUs (AMD EPYC 9755).", "ωB97M-V single points on 2 structures in our DFT code, with a search for lower electronic states (85 atoms): 5,647 s on 16 vCPUs (Intel Xeon 6975P-C).", "r²SCAN+rVV10 force constants by finite differences in our DFT code, 3 runs (85 atoms): 1,472 to 2,954 s each on 16 vCPUs (AMD EPYC, Intel Xeon).", "search for the lowest product with the learned potential PET-MAD and D3(BJ) (85 atoms): 272 s on 16 vCPUs (AMD EPYC).", "HSE06-D3(BJ) single point in our DFT code, with a search for lower electronic states (85 atoms): 23 s on one H100.", "ωB97M-V single point in our DFT code, with a search for lower electronic states (85 atoms): 60 s on one H100."]}